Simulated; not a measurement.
{"formula": "Ba2Cu3AuSb4", "space_group": "P-4m2", "property": "surface energy and work function", "of": {"face": "(0 0 1)", "termination": "half a plane of CuAu, with Sb at 1.43 Å beneath it as cut"}, "method": {"name": "r²SCAN on a slab", "program": "dft", "known_error": "In our r²SCAN tests, work functions were 0.2 eV too low on average and up to 0.7 (37 faces of 16 crystals), and five elements' mean surface energies within 21% of measurement; compounds' are untested."}, "notes": ["The surface stress is rough: in our test on one face of a metal, it went from 0.8 to 1.9 N/m with the mesh and the thickness.", "The cut leaves half of one plane on each side, and a face that ends in a whole plane can have very different values.", "The cut breaks 8.8 Au–Sb (2.78 Å), 8.8 Ba–Au (3.54 Å), 8.8 Ba–Cu (3.54 Å) and 8.8 Cu–Sb (2.78 Å) bonds per nm², besides 8.8 Cu–Au (3.37 Å) contacts, for the two new faces together.", "The slab is bare and stoichiometric. A learned potential (PET-OMat) chose its cut and starting positions, from which r²SCAN relaxed it, with its middle held. A reconstruction may have been missed, and no other thickness was tried.", "The values leave out spin–orbit coupling."], "values": {"surface_energy_J_per_m2": 0.75, "work_function_eV": 4.9, "tensile_surface_stress_averaged_over_directions_N_per_m": -0.6, "outer_atoms_move_out_from_slab_middle_A": {"Cu": -0.65, "Au": -0.57}}, "structure": {"cell": {"a": 4.763, "c": 10.76}, "sites": [["Ba", "2g", 0, 0.5, 0.243], ["Cu", "1a", 0, 0, 0], ["Cu", "2g", 0, 0.5, 0.621], ["Au", "1b", 0.5, 0.5, 0], ["Sb", "1c", 0.5, 0.5, 0.5], ["Sb", "1d", 0, 0, 0.5], ["Sb", "2g", 0, 0.5, 0.8667]], "relaxed_in": "r²SCAN", "starting_structure": "a calculated one from the Alexandria database", "slab": {"atoms": 20, "thickness_A": 10.8, "surface_cell": {"a": 6.74, "b": 6.74, "gamma": 90.0}}}, "ground_state": {"method": "r²SCAN", "program": "dft", "energy_above_hull_meV_per_atom": 31, "magnetic_order": "none"}, "notes_on_the_results": {"notes": ["Another cut of this face gives 0.69 J/m², as the mean of its two sides."]}, "run_times": {"this_property": ["The learned potential PET-OMat, first guess at the structure, which DFT may not use (10 atoms): 10 s on 4 vCPUs (AMD EPYC).", "The learned potential PET-OMat, screening and relaxations of candidate slabs, 3 runs (at most 112 atoms): from 25 s (1 face) to 4.7 min (12 faces) on 16 vCPUs (Intel Xeon), summing to 5.7 min.", "r²SCAN relaxation in a fixed cell, 4 runs (cell with vacuum): from 20 s (10 atoms, 64 k-points, 4 steps) to 3.0 min (40 atoms, 18 k-points, 6 steps) on 16 vCPUs (Intel Xeon), summing to 7.3 min.", "r²SCAN single point, 7 runs: from 33 s (10 atoms, 1,008 k-points) to 2.4 min (40 atoms, 45 k-points, cell with vacuum) on 16 vCPUs (Intel Xeon), summing to 9.5 min.", "r²SCAN single point (10 atoms, 144 k-points, cell with vacuum): 1.7 min on 4 vCPUs (Intel Xeon).", "Together these used 6.1 vCPU-hours.", "These runs were for 4 cuts of its faces together."]}}